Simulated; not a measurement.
{"formula": "TiNb6Rh2", "space_group": "C2/m", "property": "relaxed structure and formation energy", "method": {"name": "r²SCAN", "program": "dft", "known_error": "On alloys and other crystals with few anions or none in our tests, it missed measured formation enthalpies by 0.05 eV per atom and volumes by 1.5% on average. Its competing phases and elements may have used any of our builds. Put on one zero, their energies agreed within 0.13 meV per atom in nine of ten, but about one magnetic run in fifty ended in another state."}, "notes": ["A learned potential took the relaxation's first steps, and DFT finished it. No distortion of lower symmetry was looked for, except any that an order of spins or orbitals brings, so the crystal may be unstable against one.", "The hull is built from a list of measured and predicted phases of these elements, in the same method. Most of those were relaxed by a learned potential and then loosely by DFT, which in a few left the potential's cell as it was.", "In our tests the cohesive energies of 22 transition metals missed by 0.4 eV per atom on average, and a compound carries its elements' errors in proportion.", "The states at the Fermi level are averaged over about 0.1 eV.", "A label such as Nb1 counts that element's sites, in the structure's order.", "The formation energy is relative to ω-Ti (lower in r²SCAN than its usual form), bcc Nb and fcc Rh.", "Our list of phases has no other structure of this formula, so none was compared."], "values": {"formation_energy_eV_per_atom": -0.289, "energy_above_hull_meV_per_atom": 43, "cohesive_energy_eV_per_atom": 6.31, "band_gap_eV": 0.0, "states_at_fermi_level_per_eV_per_atom": 0.61, "unenhanced_sommerfeld_coefficient_mJ_per_K2_per_mol_of_atoms": 1.44, "density_g_per_cm3": 8.9, "volume_Å3_per_atom": 16.82, "magnetic_order": "none", "dimensions_of_bonding": 3, "is_polar": false, "nearest_neighbours_Å": {"Ti–Rh": 2.7, "Nb–Nb": 2.72}, "neighbours": {"Ti": "4 Rh at 2.70 Å, 8 Nb (4 at 2.87, 2 at 3.14 and 2 at 3.17 Å) and 2 Ti at 3.29 Å", "Nb1": "10 Nb (6 at 2.75 to 2.83 and 4 at 3.22 to 3.29 Å), 3 Rh (2 at 2.82 and 1 at 3.23 Å) and 1 Ti at 3.17 Å", "Nb2": "7 Nb (4 at 2.72 to 2.75 and 3 at 3.19 to 3.29 Å), 4 Rh (2 at 2.79, 1 at 3.17 and 1 at 3.18 Å) and 3 Ti (2 at 2.87 and 1 at 3.14 Å)", "Nb3": "11 Nb (6 at 2.79 to 2.83 and 5 at 3.19 to 3.29 Å) and 3 Rh (2 at 2.83 and 1 at 3.25 Å)", "Rh": "2 Ti at 2.70 Å and 10 Nb at 2.79 to 3.25 Å"}, "shortest_distances_of_other_pairs_Å": {"Rh–Rh": 3.29}, "lowest_mixture_of_other_formulas": [{"formula": "Nb8Rh", "space_group": "I4/mmm", "share_of_atoms": 0.467, "formation_energy_eV_per_atom": -0.157, "structure_is_from": "OQMD"}, {"formula": "Nb3Rh", "space_group": "Pm-3n", "share_of_atoms": 0.311, "formation_energy_eV_per_atom": -0.315, "structure_is_from": "the Materials Project"}, {"formula": "Ti6NbRh5", "space_group": "Immm", "share_of_atoms": 0.222, "formation_energy_eV_per_atom": -0.727, "structure_is_from": "Alexandria"}], "energy_above_that_mixture_meV_per_atom": 43}, "structure": {"cell": {"a": 10.207, "b": 3.288, "c": 9.6, "beta": 109.99}, "sites": [["Ti", "2a", 0, 0, 0], ["Nb", "4i", 0.0048, 0, 0.6713], ["Nb", "4i", 0.3272, 0, 0.1107], ["Nb", "4i", 0.3312, 0, 0.4443], ["Rh", "4i", 0.3413, 0, 0.7862]], "relaxed_in": "r²SCAN", "before_relaxation": {"source": "a calculated one from the Alexandria database", "space_group": "C2/m", "cell": {"a": 10.238, "b": 3.314, "c": 9.654, "beta": 109.78}, "sites": [["Ti", "2a", 0, 0, 0], ["Nb", "4i", 0.0042, 0, 0.671], ["Nb", "4i", 0.3282, 0, 0.1103], ["Nb", "4i", 0.332, 0, 0.4445], ["Rh", "4i", 0.3407, 0, 0.7861]]}}, "notes_on_the_results": {"notes": ["No lower state came from starting with parallel or opposed spins."]}, "run_times": {"relaxation_and_ground_state": ["The learned potential PET-MAD, first guess at the structure, which DFT may not use (9 atoms): 14 s on 4 vCPUs (AMD EPYC).", "r²SCAN single point, 4 runs (9 atoms): from 13 s (225 k-points, light settings) to 18 s (80 k-points, spin-polarised) on 4 vCPUs (AMD EPYC), summing to 58 s.", "r²SCAN single point, 7 runs: from 9 s (9 atoms, 225 k-points, spin-polarised, light settings) to 33 s (18 atoms, 144 k-points, spin-polarised, light settings) on 16 vCPUs (AMD EPYC), summing to 1.9 min.", "r²SCAN relaxation (9 atoms, 288 k-points, 5 steps): 15 s on 16 vCPUs (AMD EPYC).", "r²SCAN single point with band energies (9 atoms, 288 k-points, bands at 390 k-points): 14 s on 16 vCPUs (AMD EPYC).", "Together these used 43 vCPU-minutes."]}}